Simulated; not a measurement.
{"formula": "K2Ni3Se4", "space_group": "Fmmm", "property": "spin–orbit splittings at the band edges", "method": {"name": "r²SCAN with spin–orbit coupling", "program": "dft", "known_error": "In our tests on 11 semiconductors with no atom heavier than tellurium, r²SCAN's split-off energies were typically 5% under the measured ones (in Carrier and Wei, arXiv:cond-mat/0403409), while its gaps are usually too narrow, and its spin splittings have had only one test against measurement (Sakano et al., arXiv:1205.3005)."}, "notes": ["The bands, and so the gap, were made self-consistent with spin–orbit coupling, with no atom moved.", "The crystal has an inversion, which with time reversal keeps every level twofold, so no band's spins are split.", "Coordinates of k are in the reciprocal axes of the conventional cell."], "values": {"r²SCAN_gap_without_the_coupling_eV": 0.57, "r²SCAN_gap_with_the_coupling_eV": 0.57, "valence_top_at": "near k = (0.67, 0, 0)", "conduction_bottom_at": "near k = (0.46, 0.01, 1)", "valence_spin_splitting_meV": 0, "valence_spin_splitting_coefficient_α_eV_Å": 0, "conduction_spin_splitting_meV": 0, "conduction_spin_splitting_coefficient_α_eV_Å": 0}, "structure": {"cell": {"a": 6.051, "b": 10.369, "c": 13.439}, "sites": [["K", "8i", 0, 0, 0.3494], ["Ni", "4a", 0, 0, 0], ["Ni", "8e", 0.25, 0.25, 0], ["Se", "16m", 0, 0.1666, 0.1147]], "relaxed_in": "r²SCAN", "starting_structure": "a calculated one from the Open Quantum Materials Database"}, "ground_state": {"method": "r²SCAN", "program": "dft", "energy_above_hull_meV_per_atom": 0, "magnetic_order": "none"}, "notes_on_the_results": {"notes": ["Without the coupling, neither edge is a threefold level that lies clear of the other bands, so no split-off energy is given.", "The remaining notes are on the crystal's structure and ground state.", "At its size, the gap in r²SCAN is typically 20 to 40% too narrow, by our tests, and can be under half the real one."]}, "run_times": {"this_property": ["r²SCAN+SOC single point with band energies (9 atoms, 84 k-points, with a search for the band edges over many further k-points): 17 s on 16 vCPUs (Intel Xeon)."]}}